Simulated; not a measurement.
{"formula": "LiZnGaF6", "space_group": "P4_2nm", "property": "relaxed structure and formation energy", "method": {"name": "r²SCAN", "program": "dft", "known_error": "On oxides and halides in our tests, it missed measured formation enthalpies by 0.07 eV per atom and volumes by 1% on average. Its competing phases and elements may have used any of our builds. Put on one zero, their energies agreed within 0.13 meV per atom in nine of ten, but about one magnetic run in fifty ended in another state."}, "notes": ["A learned potential took the relaxation's first steps, and DFT finished it. No distortion of lower symmetry was looked for, except any that an order of spins or orbitals brings, so the crystal may be unstable against one.", "The hull is built from a list of measured and predicted phases of these elements, in the same method. Most of those were relaxed by a learned potential and then loosely by DFT, which in a few left the potential's cell as it was.", "A label such as F1 counts that element's sites, in the structure's order.", "The formation energy is relative to bcc Li, hcp Zn, α-Ga and F₂ molecules.", "Our list of phases has no other structure of this formula, so none was compared.", "The gap of a halide in r²SCAN is typically 25 to 35% too narrow, by our tests."], "values": {"formation_energy_eV_per_atom": -2.887, "energy_above_hull_meV_per_atom": 0, "cohesive_energy_eV_per_atom": 4.13, "band_gap_eV": 5.7, "gap_is_direct": false, "least_direct_gap_eV": 5.92, "density_g_per_cm3": 4.41, "volume_Å3_per_atom": 10.72, "magnetic_order": "none", "dimensions_of_bonding": 3, "is_polar": true, "nearest_neighbours_Å": {"Ga–F": 1.9, "Li–F": 2.01, "Zn–F": 2.01}, "neighbours": {"Li": "6 F (2 at 2.01 and 4 at 2.03 Å) [LiF₆ octahedron, angles 76 to 99°]", "Zn": "6 F (2 at 2.01, 2 at 2.02 and 2 at 2.05 Å) [ZnF₆ octahedron, angles 76 to 99°]", "Ga": "6 F at 1.90 Å [GaF₆ octahedron, angles 83 to 97°]", "F1": "1 Ga at 1.90 Å, 1 Zn at 2.01 Å and 1 Li at 2.03 Å", "F2": "1 Ga at 1.90 Å, 1 Li at 2.01 Å and 1 Zn at 2.05 Å", "F3": "1 Ga at 1.90 Å, 1 Zn at 2.02 Å and 1 Li at 2.03 Å"}, "shortest_distances_of_other_pairs_Å": {"Li–Zn": 2.98, "Li–Ga": 3.02, "Zn–Ga": 3.03}, "lowest_mixture_of_other_formulas": [{"formula": "LiGaF4", "space_group": "P2_1/c", "share_of_atoms": 0.667, "formation_energy_eV_per_atom": -3.013, "structure_is_by_analogy": true}, {"formula": "ZnF2", "space_group": "P4_2/mnm", "share_of_atoms": 0.333, "formation_energy_eV_per_atom": -2.591, "structure_is_from": "the Materials Project"}], "energy_above_that_mixture_meV_per_atom": -15}, "structure": {"cell": {"a": 4.624, "c": 9.029}, "sites": [["Li", "2a", 0, 0, 0], ["Zn", "2a", 0, 0, 0.33], ["Ga", "2a", 0, 0, 0.6658], ["F", "4c", 0.1923, 0.1923, 0.8229], ["F", "4c", 0.193, 0.193, 0.5086], ["F", "4c", 0.2096, 0.2096, 0.1653]], "relaxed_in": "r²SCAN", "before_relaxation": {"source": "a guess, made by putting other elements into another crystal's structure, and relaxing or resizing it with learned potentials", "space_group": "P4_2nm", "cell": {"a": 4.627, "c": 9.017}, "sites": [["Li", "2a", 0, 0, 0], ["Zn", "2a", 0, 0, 0.3298], ["Ga", "2a", 0, 0, 0.6657], ["F", "4c", 0.1923, 0.1923, 0.8229], ["F", "4c", 0.1928, 0.1928, 0.508], ["F", "4c", 0.209, 0.209, 0.165]]}}, "notes_on_the_results": {"notes": ["Through its 6 F, Li shares edges with 1 Zn and 1 Ga, and corners with 4 Zn and 4 Ga. Through its 6 F, Zn shares edges with 1 Li and 1 Ga, and corners with 4 Li and 4 Ga. Through its 6 F, Ga shares edges with 1 Li and 1 Zn, and corners with 4 Li and 4 Zn.", "The relaxed crystal is itself among the listed phases, one built by analogy with a form of LiMgGaF₆.", "No moments survive from a start with parallel spins.", "The band gap is indirect, from R to Γ. The least direct gap lies at Γ."]}, "run_times": {"relaxation_and_ground_state": ["The learned potential PET-MAD, first guess at the structure, which DFT may not use (18 atoms): 10 s on 4 vCPUs (AMD EPYC).", "r²SCAN single point, 2 runs (18 atoms): 19 s (75 k-points, spin-polarised) and 20 s (192 k-points) on 4 vCPUs (Intel Xeon).", "r²SCAN relaxation (18 atoms, 75 k-points, 4 steps): 8 s on 4 vCPUs (AMD EPYC).", "r²SCAN single point with band energies (18 atoms, 75 k-points, bands at 59 k-points): 7 s on 16 vCPUs (AMD EPYC).", "r²SCAN single point with band energies, 2 runs (18 atoms, 75 k-points): 14 s (bands at 7 k-points) and 17 s (bands at 15 k-points) on 4 vCPUs (Intel Xeon).", "Together these used 7.7 vCPU-minutes."]}}